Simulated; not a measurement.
{"material": "WN on AlN(000-1)", "family": "contacts to nitride semiconductors", "design": {"semiconductor": "AlN", "face": "(000-1)", "contact": "WN"}, "name": "WN on AlN(000-1)", "semiconductor": "AlN", "semiconductor_face": "(000-1)", "contact": "WN", "contact_structure": "WC type", "contact_space_group": "P-6m2", "spin": "none, so any magnetic order is left out", "terminating_element": null, "segregated_element": null, "method": "Periodic cells of alternating semiconductor and contact, each with two interfaces and its own orientation of the contact, which takes the strain. The learned potential PET-MAD chose each cell's endings and arrangement. Our DFT code then relaxed all but the semiconductor's middle in r²SCAN (PAW, 480 eV). A barrier joins r²SCAN's Fermi level to the bulk's HSE06 band edges through the electrostatic potential in that middle, with spin–orbit coupling in the valence edge. It is the named face's, and the interface energy is the mean of that face's and the opposite one's. The interface energy is against the bulk semiconductor and the strained contact, whose strain energy is the learned potential's, at the chemical potentials given, which are in the middle of any range that is left free, and against the pure element for any added atoms. That with no reservoir has each cell at the potentials that favour it least, of those that the two crystals allow. A relaxation has settled once its forces are under 0.12 eV/Å and the next step promises under 0.03 eV, or once they are under 0.35 eV/Å and two steps have gained under 0.03 eV.", "check_against_measurements": {"summary": "This method failed its comparison with measurements on such contacts. Against published electron barriers of 13 contacts on GaN and AlN, it was 1.16 eV off (root mean square), though studies of n-type and p-type layers differ by more than that among themselves. Within one study, the difference between two contacts was 1.00 eV off, which is worse than the 0.42 eV of predicting none. AlGaN₂, BN, most compounds and interface energies are unchecked. That comparison came before the search was made to favour stoichiometric faces, and a rerun of most of its cases was still worse than predicting none. The calculated gaps of GaN and AlN are 3.15 and 5.61 eV, against a measured 3.43 (Liu et al., MRS Proceedings) and 6.02 (Physical Review B 82, 075208, 2010). So these values are this method's, and aren't known to be a real contact's.", "properties": {}}, "notes": ["on this polar face the barrier is rough, as the potential's slope in the semiconductor's middle is followed in a straight line to the face", "every interface is clean and at 0 K; the search lets the outer 3 to 4 Å of each crystal mix, which for a reactive metal can take up most or all of the contact, as that may be only 11 Å thick", "the search is short and can miss the lowest arrangement, and the barriers have no image lowering or band bending", "the k-mesh is shifted to leave out the zone's centre, so states at a band's very edge aren't sampled; a negative barrier means that the Fermi level lies in the band, and its size is rough", "VASP supplied the band edges' small steps from the k-mesh to the true extrema, and the spin–orbit shift", "the search could add or remove outer atoms, so the element that meets the contact needn't be the one that usually ends this face"], "caution": "Some of these results are doubtful; see the notes after them.", "electron_barrier_eV": 2.62, "hole_barrier_eV": 2.99, "hse06_band_gap_eV": 5.61, "interface_energy_J_per_m2": -0.02, "interface_energy_with_no_reservoir_J_per_m2": 0.13, "values_are": "means over the cells", "cells_without_a_result": 0, "barrier_standard_error_eV": 0.24, "barrier_standard_error_is": "from these cells' scatter", "chemical_potentials_against_the_elements_eV": {"Al": -3.11, "N": -0.16, "W": -0.16}, "cells": [{"contact_face": "(10-11)", "contact_strains_percent": [2.5, -6.0], "area_angstrom2": 41.8, "formula": "Al45N78W27", "electron_barrier_eV": 3.03, "hole_barrier_eV": 2.58, "interface_energy_J_per_m2": -0.33, "rough_electron_barrier_at_the_opposite_face_eV": 2.7, "k_mesh": [6, 4, 1], "largest_force_eV_per_angstrom": 0.276, "relaxation_settled": true, "thickest_mixed_layer_angstrom": 0.0, "contact_atoms": 55, "contact_atoms_over_3.6_angstrom_from_the_semiconductors": 40, "structure_from_the_learned_potential": {"lattice_angstrom": [[4.659, 2.69, 0.0], [-6.212, 5.38, 0.0], [-0.434, 2.572, 38.195]], "species": ["N", "N", "N", "N", "W", "W", "W", "W", "N", "N", "N", "N", "W", "W", "W", "N", "N", "N", "N", "N", "Al", "Al", "Al", "Al", "Al", "N", "N", "N", "N", "N", "Al", "Al", "Al", "Al", "Al", "N", "N", "N", "N", "N", "Al", "Al", "Al", "Al", "Al", "N", "N", "N", "N", "N", "Al", "Al", "Al", "Al", "Al", "N", "N", "N", "N", "N", "Al", "Al", "Al", "Al", "Al", "N", "N", "N", "N", "N", "Al", "Al", "Al", "Al", "Al", "N", "N", "N", "N", "N", "Al", "Al", "Al", "Al", "Al", "N", "N", "N", "N", "N", "Al", "Al", "Al", "Al", "Al", "N", "N", "N", "N", "N", "Al", "Al", "Al", "Al", "Al", "N", "N", "N", "N", "N", "W", "N", "N", "N", "N", "W", "W", "W", "N", "N", "N", "N", "W", "W", "W", "W", "N", "N", "N", "N", "W", "W", "W", "W", "N", "N", "N", "N", "W", "W", "W", "W", "N", "N", "N", "N", "W", "W", "W", "W"], "cartesian_positions_angstrom": [[0.781, 1.541, -16.561], [-1.56, 6.955, -16.526], [1.582, 4.204, -16.5], [-2.274, 4.226, -16.464], [-4.269, 4.942, -16.106], [2.71, 2.265, -16.114], [-1.132, 2.24, -16.045], [-0.311, 4.875, -15.941], [0.242, 6.226, -14.643], [-3.785, 6.239, -14.639], [-0.323, 3.421, -14.608], [3.42, 3.467, -14.604], [-0.302, 1.995, -13.237], [2.965, 1.934, -13.15], [-4.49, 4.429, -12.94], [-1.516, 8.028, -12.31], [1.457, 2.518, -12.278], [-3.135, 5.562, -12.162], [-1.414, 2.557, -12.07], [0.1, 5.726, -11.935], [1.527, 2.688, -10.288], [-1.549, 8.056, -10.285], [-3.086, 5.384, -10.254], [-1.567, 2.699, -10.195], [0.015, 5.391, -10.126], [3.094, 3.562, -9.712], [1.54, 0.896, -9.703], [0.008, 3.581, -9.662], [-1.565, 6.291, -9.645], [-3.08, 3.611, -9.615], [3.104, 3.574, -7.775], [1.548, 0.896, -7.775], [0.007, 3.577, -7.746], [-1.564, 6.286, -7.744], [-3.096, 3.599, -7.725], [-0.003, 5.378, -7.182], [1.558, 2.684, -7.18], [-1.547, 2.677, -7.178], [-0.001, 0.008, -7.177], [-3.114, 5.391, -7.163], [-3.109, 5.384, -5.262], [-1.55, 2.684, -5.269], [-0.001, 5.378, -5.269], [0.001, 0.004, -5.27], [1.556, 2.687, -5.271], [1.551, 0.898, -4.68], [-3.105, 3.585, -4.689], [-1.552, 6.278, -4.686], [3.105, 3.584, -4.683], [0.001, 3.585, -4.688], [1.553, 0.897, -2.781], [-3.106, 3.586, -2.781], [-1.553, 6.276, -2.781], [3.106, 3.586, -2.781], [0.0, 3.586, -2.781], [-3.106, 5.38, -2.193], [-1.553, 2.69, -2.193], [0.0, 5.38, -2.193], [0.0, 0.0, -2.193], [1.553, 2.69, -2.193], [-3.106, 5.38, -0.294], [-1.553, 2.69, -0.294], [0.0, 5.38, -0.294], [0.0, 0.0, -0.294], [1.553, 2.69, -0.294], [1.553, 0.897, 0.294], [-3.106, 3.586, 0.294], [-1.553, 6.276, 0.294], [3.106, 3.586, 0.294], [0.0, 3.586, 0.294], [1.553, 0.897, 2.193], [-3.106, 3.586, 2.193], [-1.553, 6.276, 2.193], [3.106, 3.586, 2.193], [0.0, 3.586, 2.193], [-3.106, 5.38, 2.781], [-1.553, 2.69, 2.781], [0.0, 5.38, 2.781], [0.0, 0.0, 2.781], [1.553, 2.69, 2.781], [-3.106, 5.393, 4.68], [-1.551, 2.688, 4.688], [-0.0, 5.388, 4.675], [0.008, -0.008, 4.67], [1.549, 2.677, 4.667], [1.544, 0.891, 5.311], [-3.111, 3.605, 5.259], [-1.553, 6.283, 5.304], [3.107, 3.556, 5.251], [0.014, 3.594, 5.261], [3.1, 3.52, 7.124], [-3.11, 3.624, 7.142], [0.017, 3.6, 7.146], [-1.544, 6.298, 7.212], [1.539, 0.894, 7.223], [-1.557, 2.642, 7.579], [0.027, 5.396, 7.764], [-3.095, 5.411, 7.822], [1.538, 2.688, 7.818], [-0.019, 0.017, 7.89], [-1.571, 2.555, 9.376], [0.082, 5.375, 9.658], [1.439, 2.674, 9.73], [-3.021, 5.428, 9.737], [4.634, 2.698, 9.844], [-0.205, 3.557, 10.112], [-2.916, 3.591, 10.115], [-1.377, 6.282, 10.352], [2.951, 3.611, 10.361], [-4.628, 6.271, 10.381], [-1.642, 3.572, 11.761], [1.297, 5.328, 12.38], [0.594, 2.654, 12.407], [-2.641, 5.257, 12.388], [4.43, 2.641, 12.445], [-4.601, 6.19, 12.487], [-0.823, 6.146, 12.5], [2.45, 3.558, 12.514], [2.488, 1.881, 14.117], [-4.49, 4.536, 14.131], [-0.55, 4.515, 14.216], [-1.343, 1.788, 14.263], [0.508, 2.664, 14.411], [1.32, 5.345, 14.406], [-2.566, 5.268, 14.417], [4.409, 2.625, 14.468], [-1.722, 6.438, 16.034], [0.618, 1.057, 16.057], [1.392, 3.748, 16.055], [-2.501, 3.762, 16.02], [-1.364, 1.831, 16.37], [-0.571, 4.533, 16.339], [-4.475, 4.535, 16.348], [2.518, 1.834, 16.327], [3.4, 2.919, 17.966], [-0.485, 2.936, 17.963], [0.286, 5.63, 17.949], [-3.592, 5.613, 17.976], [-2.469, 3.726, 18.241], [-1.694, 6.412, 18.245], [0.65, 1.018, 18.26], [1.428, 3.706, 18.253], [-2.396, 2.154, 19.825], [-1.625, 4.852, 19.825], [-5.493, 4.84, 19.837], [1.51, 2.136, 19.846], [-3.589, 5.613, 20.22], [3.42, 2.899, 20.207], [-0.494, 2.917, 20.154], [0.284, 5.611, 20.157]]}, "structure_relaxed_in_r2scan": {"lattice_angstrom": [[4.659, 2.69, 0.0], [-6.212, 5.38, 0.0], [-0.608, 2.517, 38.193]], "species": ["N", "N", "N", "N", "W", "W", "W", "W", "N", "N", "N", "N", "W", "W", "W", "N", "N", "N", "N", "N", "Al", "Al", "Al", "Al", "Al", "N", "N", "N", "N", "N", "Al", "Al", "Al", "Al", "Al", "N", "N", "N", "N", "N", "Al", "Al", "Al", "Al", "Al", "N", "N", "N", "N", "N", "Al", "Al", "Al", "Al", "Al", "N", "N", "N", "N", "N", "Al", "Al", "Al", "Al", "Al", "N", "N", "N", "N", "N", "Al", "Al", "Al", "Al", "Al", "N", "N", "N", "N", "N", "Al", "Al", "Al", "Al", "Al", "N", "N", "N", "N", "N", "Al", "Al", "Al", "Al", "Al", "N", "N", "N", "N", "N", "Al", "Al", "Al", "Al", "Al", "N", "N", "N", "N", "N", "W", "N", "N", "N", "N", "W", "W", "W", "N", "N", "N", "N", "W", "W", "W", "W", "N", "N", "N", "N", "W", "W", "W", "W", "N", "N", "N", "N", "W", "W", "W", "W", "N", "N", "N", "N", "W", "W", "W", "W"], "cartesian_positions_angstrom": [[0.918, 1.542, -16.532], [-1.436, 7.032, -16.526], [1.727, 4.183, -16.443], [-2.103, 4.252, -16.426], [-4.129, 4.938, -16.117], [2.845, 2.242, -16.027], [-0.977, 2.228, -16.023], [-0.141, 4.849, -15.91], [0.299, 6.24, -14.63], [-3.518, 6.148, -14.661], [-0.181, 3.429, -14.585], [3.637, 3.458, -14.598], [-0.295, 2.024, -13.209], [2.987, 1.925, -13.158], [-4.491, 4.418, -12.918], [-1.518, 8.023, -12.286], [1.456, 2.511, -12.297], [-3.147, 5.547, -12.136], [-1.468, 2.576, -12.077], [0.104, 5.713, -11.928], [1.535, 2.682, -10.316], [-1.546, 8.052, -10.295], [-3.08, 5.388, -10.25], [-1.562, 2.696, -10.228], [0.022, 5.395, -10.132], [3.097, 3.561, -9.708], [1.542, 0.897, -9.692], [0.016, 3.578, -9.668], [-1.555, 6.291, -9.631], [-3.07, 3.61, -9.608], [3.108, 3.574, -7.785], [1.55, 0.897, -7.781], [0.012, 3.575, -7.76], [-1.558, 6.286, -7.744], [-3.088, 3.597, -7.73], [0.003, 5.376, -7.177], [1.563, 2.685, -7.176], [-1.54, 2.677, -7.172], [0.002, 0.008, -7.17], [-3.111, 5.39, -7.159], [-3.107, 5.384, -5.264], [-1.547, 2.683, -5.27], [0.001, 5.377, -5.272], [0.002, 0.005, -5.27], [1.559, 2.688, -5.274], [1.553, 0.898, -4.678], [-3.102, 3.584, -4.686], [-1.55, 6.278, -4.683], [3.107, 3.585, -4.678], [0.004, 3.585, -4.684], [1.553, 0.897, -2.781], [-3.106, 3.586, -2.781], [-1.553, 6.276, -2.781], [3.106, 3.586, -2.781], [0.0, 3.586, -2.781], [-3.106, 5.38, -2.193], [-1.553, 2.69, -2.193], [0.0, 5.38, -2.193], [0.0, 0.0, -2.193], [1.553, 2.69, -2.193], [-3.106, 5.38, -0.294], [-1.553, 2.69, -0.294], [0.0, 5.38, -0.294], [0.0, 0.0, -0.294], [1.553, 2.69, -0.294], [1.553, 0.897, 0.294], [-3.106, 3.586, 0.294], [-1.553, 6.276, 0.294], [3.106, 3.586, 0.294], [0.0, 3.586, 0.294], [1.553, 0.897, 2.193], [-3.106, 3.586, 2.193], [-1.553, 6.276, 2.193], [3.106, 3.586, 2.193], [0.0, 3.586, 2.193], [-3.106, 5.38, 2.781], [-1.553, 2.69, 2.781], [0.0, 5.38, 2.781], [0.0, 0.0, 2.781], [1.553, 2.69, 2.781], [-3.108, 5.395, 4.687], [-1.554, 2.687, 4.697], [-0.001, 5.389, 4.681], [0.005, -0.008, 4.676], [1.546, 2.677, 4.672], [1.541, 0.893, 5.303], [-3.111, 3.607, 5.252], [-1.553, 6.283, 5.297], [3.104, 3.555, 5.244], [0.012, 3.595, 5.253], [3.098, 3.519, 7.128], [-3.114, 3.627, 7.145], [0.018, 3.6, 7.148], [-1.546, 6.299, 7.215], [1.533, 0.896, 7.226], [-1.559, 2.645, 7.549], [0.024, 5.396, 7.743], [-3.099, 5.414, 7.801], [1.536, 2.689, 7.805], [-0.022, 0.015, 7.87], [-1.582, 2.567, 9.353], [0.073, 5.377, 9.656], [1.442, 2.682, 9.742], [-3.026, 5.419, 9.736], [4.627, 2.697, 9.858], [-0.209, 3.558, 10.086], [-2.934, 3.585, 10.067], [-1.395, 6.278, 10.325], [2.961, 3.627, 10.326], [-4.627, 6.275, 10.362], [-1.631, 3.563, 11.758], [1.296, 5.359, 12.396], [0.572, 2.67, 12.402], [-2.646, 5.245, 12.388], [4.418, 2.653, 12.437], [-4.617, 6.193, 12.494], [-0.823, 6.132, 12.523], [2.429, 3.593, 12.556], [2.46, 1.904, 14.071], [-4.527, 4.58, 14.124], [-0.591, 4.532, 14.213], [-1.358, 1.81, 14.29], [0.484, 2.684, 14.412], [1.292, 5.349, 14.436], [-2.613, 5.319, 14.423], [4.39, 2.647, 14.44], [-1.78, 6.499, 16.0], [0.597, 1.084, 16.044], [1.361, 3.788, 16.068], [-2.594, 3.854, 15.989], [-1.376, 1.812, 16.418], [-0.614, 4.547, 16.347], [-4.537, 4.589, 16.382], [2.472, 1.879, 16.284], [3.435, 2.837, 18.027], [-0.544, 2.983, 17.922], [0.223, 5.658, 17.906], [-3.568, 5.483, 18.186], [-2.521, 3.683, 18.254], [-1.734, 6.368, 18.329], [0.699, 0.931, 18.286], [1.423, 3.612, 18.273], [-2.406, 2.078, 19.856], [-1.607, 4.757, 19.914], [-5.481, 4.755, 19.949], [1.497, 2.098, 19.852], [-3.582, 5.544, 20.298], [3.402, 2.88, 20.239], [-0.52, 2.895, 20.14], [0.292, 5.551, 20.176]]}}, {"contact_face": "(10-11)", "contact_strains_percent": [2.0, 0.7], "area_angstrom2": 66.8, "formula": "Al72N121W42", "electron_barrier_eV": 2.64, "hole_barrier_eV": 2.97, "interface_energy_J_per_m2": 0.59, "rough_electron_barrier_at_the_opposite_face_eV": 2.71, "k_mesh": [4, 4, 1], "largest_force_eV_per_angstrom": 0.107, "relaxation_settled": true, "thickest_mixed_layer_angstrom": 0.4, "contact_atoms": 82, "contact_atoms_over_3.6_angstrom_from_the_semiconductors": 45, "structure_from_the_learned_potential": {"lattice_angstrom": [[6.212, 5.38, 0.0], [-6.212, 5.38, 0.0], [0.041, -5.013, 37.035]], "species": ["N", "N", "N", "N", "N", "N", "W", "W", "W", "W", "W", "W", "N", "N", "N", "N", "N", "N", "W", "W", "W", "W", "W", "W", "N", "N", "N", "N", "N", "N", "Al", "Al", "Al", "Al", "Al", "Al", "Al", "Al", "N", "N", "N", "N", "N", "N", "N", "N", "Al", "Al", "Al", "Al", "Al", "Al", "Al", "Al", "N", "N", "N", "N", "N", "N", "N", "N", "Al", "Al", "Al", "Al", "Al", "Al", "Al", "Al", "N", "N", "N", "N", "N", "N", "N", "N", "Al", "Al", "Al", "Al", "Al", "Al", "Al", "Al", "N", "N", "N", "N", "N", "N", "N", "N", "Al", "Al", "Al", "Al", "Al", "Al", "Al", "Al", "N", "N", "N", "N", "N", "N", "N", "N", "Al", "Al", "Al", "Al", "Al", "Al", "Al", "Al", "N", "N", "N", "N", "N", "N", "N", "N", "Al", "Al", "Al", "Al", "Al", "Al", "Al", "Al", "N", "N", "N", "N", "N", "N", "N", "N", "Al", "Al", "Al", "Al", "Al", "Al", "Al", "Al", "N", "N", "N", "N", "N", "N", "N", "N", "Al", "Al", "Al", "Al", "Al", "Al", "Al", "Al", "N", "N", "N", "N", "N", "N", "N", "N", "N", "W", "N", "N", "N", "W", "N", "N", "N", "W", "W", "W", "W", "N", "N", "N", "N", "N", "N", "W", "W", "W", "W", "W", "W", "N", "N", "N", "N", "N", "N", "W", "W", "W", "W", "W", "W", "N", "N", "N", "N", "N", "N", "W", "W", "W", "W", "W", "W", "N", "N", "N", "N", "N", "N", "W", "W", "W", "W", "W", "W"], "cartesian_positions_angstrom": [[-1.389, 3.969, -15.62], [-0.362, 6.659, -15.61], [0.681, 9.341, -15.608], [3.804, 6.65, -15.605], [2.763, 3.956, -15.597], [-4.498, 6.644, -15.599], [0.684, 4.739, -15.322], [1.724, 7.435, -15.308], [-0.353, 2.034, -15.295], [-3.469, 4.735, -15.283], [4.827, 4.724, -15.254], [-2.435, 7.414, -15.244], [1.664, 5.9, -13.876], [0.618, 3.22, -13.865], [-3.524, 3.217, -13.848], [-2.528, 5.897, -13.801], [-1.459, 8.591, -13.782], [-0.391, 0.52, -13.795], [-1.332, 3.966, -13.384], [0.715, 9.336, -13.373], [-0.263, 6.66, -13.365], [3.81, 6.648, -13.369], [2.728, 3.954, -13.35], [-4.528, 6.654, -13.342], [-0.476, 5.19, -12.094], [-1.592, 2.528, -12.087], [3.477, 5.229, -12.044], [0.616, 7.848, -12.057], [2.344, 2.538, -11.976], [-4.742, 5.189, -11.876], [-3.295, 5.356, -10.34], [1.454, 8.015, -10.348], [-0.044, 5.335, -10.287], [-6.078, 5.393, -10.26], [-1.529, 2.659, -10.245], [1.646, 2.7, -10.217], [3.178, 5.375, -10.221], [-1.571, 8.074, -9.9], [-3.157, 3.552, -9.774], [-1.642, 6.236, -9.733], [1.545, 6.237, -9.733], [0.036, 3.561, -9.698], [4.742, 6.255, -9.672], [-0.002, 8.998, -9.633], [3.117, 3.635, -9.555], [-4.652, 6.343, -9.541], [-3.121, 3.574, -7.812], [1.55, 6.274, -7.796], [-1.581, 6.225, -7.761], [0.011, 3.577, -7.776], [4.686, 6.275, -7.76], [0.026, 8.988, -7.713], [-4.656, 6.296, -7.682], [3.086, 3.616, -7.672], [-0.002, 5.375, -7.209], [-1.557, 2.698, -7.212], [1.559, 8.058, -7.192], [-1.548, 8.048, -7.22], [-3.114, 5.349, -7.168], [3.11, 5.414, -7.168], [-6.208, 5.384, -7.134], [1.546, 2.709, -7.126], [-3.105, 5.365, -5.262], [-1.548, 8.059, -5.274], [-1.555, 2.695, -5.286], [0.002, 5.378, -5.283], [1.56, 8.062, -5.276], [-0.002, 0.002, -5.243], [1.547, 2.696, -5.239], [3.108, 5.396, -5.263], [-4.654, 6.275, -4.68], [3.116, 3.591, -4.695], [-3.107, 3.578, -4.685], [-1.553, 6.272, -4.695], [0.001, 8.957, -4.694], [4.659, 6.286, -4.682], [-0.009, 3.591, -4.685], [1.548, 6.274, -4.687], [-4.659, 6.276, -2.781], [3.106, 3.586, -2.781], [-3.106, 3.586, -2.781], [-1.553, 6.276, -2.781], [0.0, 8.966, -2.781], [4.659, 6.276, -2.781], [0.0, 3.586, -2.781], [1.553, 6.276, -2.781], [-3.106, 5.38, -2.193], [-1.553, 8.069, -2.193], [-1.553, 2.69, -2.193], [0.0, 5.38, -2.193], [1.553, 8.069, -2.193], [0.0, 0.0, -2.193], [1.553, 2.69, -2.193], [3.106, 5.38, -2.193], [-3.106, 5.38, -0.294], [-1.553, 8.069, -0.294], [-1.553, 2.69, -0.294], [0.0, 5.38, -0.294], [1.553, 8.069, -0.294], [0.0, 0.0, -0.294], [1.553, 2.69, -0.294], [3.106, 5.38, -0.294], [-4.659, 6.276, 0.294], [3.106, 3.586, 0.294], [-3.106, 3.586, 0.294], [-1.553, 6.276, 0.294], [0.0, 8.966, 0.294], [4.659, 6.276, 0.294], [0.0, 3.586, 0.294], [1.553, 6.276, 0.294], [-4.659, 6.276, 2.193], [3.106, 3.586, 2.193], [-3.106, 3.586, 2.193], [-1.553, 6.276, 2.193], [0.0, 8.966, 2.193], [4.659, 6.276, 2.193], [0.0, 3.586, 2.193], [1.553, 6.276, 2.193], [-3.106, 5.38, 2.781], [-1.553, 8.069, 2.781], [-1.553, 2.69, 2.781], [0.0, 5.38, 2.781], [1.553, 8.069, 2.781], [0.0, 0.0, 2.781], [1.553, 2.69, 2.781], [3.106, 5.38, 2.781], [-3.11, 5.394, 4.677], [-1.549, 8.079, 4.679], [-1.556, 2.684, 4.68], [-0.0, 5.386, 4.673], [1.551, 8.078, 4.674], [0.009, -0.01, 4.67], [1.558, 2.682, 4.67], [3.102, 5.364, 4.667], [-4.67, 6.277, 5.312], [3.104, 3.573, 5.307], [-3.114, 3.603, 5.265], [-1.556, 6.293, 5.278], [0.0, 8.968, 5.321], [4.661, 6.245, 5.247], [0.012, 3.584, 5.243], [1.562, 6.284, 5.265], [4.664, 6.21, 7.114], [0.019, 3.572, 7.115], [1.562, 6.286, 7.14], [-3.112, 3.623, 7.147], [-1.554, 6.318, 7.166], [3.099, 3.557, 7.212], [-4.676, 6.29, 7.222], [0.004, 8.978, 7.234], [-1.557, 2.641, 7.581], [-0.002, 5.373, 7.678], [3.096, 5.364, 7.774], [-3.096, 5.425, 7.792], [1.578, 8.07, 7.803], [1.533, 2.698, 7.858], [-1.542, 8.093, 7.884], [-0.011, 0.01, 7.891], [-1.557, 2.547, 9.379], [-0.053, 5.299, 9.515], [3.109, 5.302, 9.638], [1.644, 8.113, 9.686], [-3.039, 5.49, 9.688], [1.46, 2.695, 9.796], [-1.484, 8.109, 9.823], [0.003, 0.022, 9.845], [-2.926, 3.642, 10.072], [1.504, 6.209, 10.141], [-0.22, 3.547, 10.159], [-1.386, 6.302, 10.296], [4.528, 6.292, 10.306], [3.06, 3.57, 10.373], [-4.609, 6.281, 10.378], [0.162, 8.977, 10.393], [1.134, 5.976, 11.506], [-1.762, 3.712, 11.715], [2.169, 5.519, 12.273], [2.735, 8.165, 12.337], [1.008, 2.776, 12.365], [-0.667, 6.24, 12.392], [-2.566, 5.428, 12.396], [-1.376, 8.155, 12.405], [5.973, 5.492, 12.421], [4.039, 6.446, 12.456], [2.885, 3.544, 12.482], [0.572, 8.953, 12.497], [-4.497, 6.261, 12.514], [0.725, 7.375, 14.024], [3.838, 4.725, 14.08], [-4.489, 4.685, 14.087], [-0.212, 4.717, 14.06], [-3.411, 7.388, 14.095], [-1.242, 1.994, 14.164], [1.776, 5.515, 14.315], [0.73, 2.835, 14.338], [2.791, 8.182, 14.343], [-2.42, 5.421, 14.4], [-1.35, 8.143, 14.412], [5.911, 5.476, 14.429], [-1.337, 6.61, 15.905], [-0.31, 9.305, 15.925], [1.745, 3.966, 15.88], [0.737, 1.258, 15.928], [2.774, 6.636, 15.869], [-2.389, 3.926, 15.894], [3.814, 4.703, 16.224], [-1.348, 2.016, 16.231], [0.746, 7.402, 16.187], [-0.289, 4.722, 16.178], [-4.46, 4.703, 16.246], [-3.432, 7.391, 16.23], [-2.381, 8.546, 17.74], [4.864, 5.857, 17.745], [0.726, 5.867, 17.727], [-0.311, 3.183, 17.736], [1.773, 8.539, 17.746], [-3.398, 5.853, 17.752], [2.802, 6.626, 18.049], [-2.366, 3.94, 18.06], [-0.308, 9.316, 18.068], [-1.338, 6.631, 18.059], [0.732, 1.252, 18.072], [1.756, 3.945, 18.058], [2.822, 5.087, 19.602], [-2.351, 2.391, 19.621], [-0.278, 7.773, 19.598], [-1.315, 5.084, 19.614], [-5.443, 5.083, 19.592], [1.793, 2.398, 19.594], [1.791, 8.541, 19.893], [-3.379, 5.855, 19.893], [4.874, 5.865, 19.889], [-2.365, 8.552, 19.885], [-0.306, 3.169, 19.897], [0.736, 5.856, 19.89]]}, "structure_relaxed_in_r2scan": {"lattice_angstrom": [[6.212, 5.38, 0.0], [-6.212, 5.38, 0.0], [0.09, -5.006, 37.061]], "species": ["N", "N", "N", "N", "N", "N", "W", "W", "W", "W", "W", "W", "N", "N", "N", "N", "N", "N", "W", "W", "W", "W", "W", "W", "N", "N", "N", "N", "N", "N", "Al", "Al", "Al", "Al", "Al", "Al", "Al", "Al", "N", "N", "N", "N", "N", "N", "N", "N", "Al", "Al", "Al", "Al", "Al", "Al", "Al", "Al", "N", "N", "N", "N", "N", "N", "N", "N", "Al", "Al", "Al", "Al", "Al", "Al", "Al", "Al", "N", "N", "N", "N", "N", "N", "N", "N", "Al", "Al", "Al", "Al", "Al", "Al", "Al", "Al", "N", "N", "N", "N", "N", "N", "N", "N", "Al", "Al", "Al", "Al", "Al", "Al", "Al", "Al", "N", "N", "N", "N", "N", "N", "N", "N", "Al", "Al", "Al", "Al", "Al", "Al", "Al", "Al", "N", "N", "N", "N", "N", "N", "N", "N", "Al", "Al", "Al", "Al", "Al", "Al", "Al", "Al", "N", "N", "N", "N", "N", "N", "N", "N", "Al", "Al", "Al", "Al", "Al", "Al", "Al", "Al", "N", "N", "N", "N", "N", "N", "N", "N", "Al", "Al", "Al", "Al", "Al", "Al", "Al", "Al", "N", "N", "N", "N", "N", "N", "N", "N", "N", "W", "N", "N", "N", "W", "N", "N", "N", "W", "W", "W", "W", "N", "N", "N", "N", "N", "N", "W", "W", "W", "W", "W", "W", "N", "N", "N", "N", "N", "N", "W", "W", "W", "W", "W", "W", "N", "N", "N", "N", "N", "N", "W", "W", "W", "W", "W", "W", "N", "N", "N", "N", "N", "N", "W", "W", "W", "W", "W", "W"], "cartesian_positions_angstrom": [[-1.344, 3.964, -15.612], [-0.282, 6.648, -15.59], [0.729, 9.318, -15.599], [3.875, 6.626, -15.571], [2.847, 3.938, -15.544], [-4.457, 6.629, -15.586], [0.672, 4.726, -15.334], [1.749, 7.421, -15.328], [-0.354, 2.058, -15.276], [-3.492, 4.73, -15.288], [4.864, 4.731, -15.227], [-2.387, 7.389, -15.159], [1.675, 5.88, -13.901], [0.637, 3.252, -13.855], [-3.527, 3.197, -13.853], [-2.546, 5.827, -13.782], [-1.366, 8.599, -13.745], [-0.374, 0.559, -13.76], [-1.387, 3.988, -13.434], [0.703, 9.332, -13.388], [-0.225, 6.64, -13.377], [3.776, 6.686, -13.38], [2.68, 3.953, -13.369], [-4.553, 6.643, -13.365], [-0.472, 5.214, -12.106], [-1.633, 2.572, -12.094], [3.431, 5.266, -12.067], [0.637, 7.82, -12.057], [2.323, 2.532, -11.981], [-4.772, 5.165, -11.86], [-3.31, 5.345, -10.358], [1.462, 8.011, -10.359], [-0.044, 5.334, -10.304], [-6.068, 5.386, -10.271], [-1.531, 2.663, -10.259], [1.649, 2.699, -10.226], [3.178, 5.379, -10.236], [-1.574, 8.07, -10.0], [-3.158, 3.55, -9.753], [-1.645, 6.241, -9.733], [1.545, 6.234, -9.721], [0.035, 3.561, -9.692], [4.748, 6.255, -9.674], [-0.011, 8.984, -9.635], [3.133, 3.634, -9.56], [-4.65, 6.346, -9.533], [-3.121, 3.576, -7.821], [1.552, 6.271, -7.806], [-1.585, 6.24, -7.784], [0.012, 3.581, -7.787], [4.69, 6.274, -7.776], [0.014, 8.982, -7.733], [-4.654, 6.296, -7.691], [3.099, 3.61, -7.69], [-0.008, 5.382, -7.203], [-1.555, 2.697, -7.204], [1.554, 8.059, -7.19], [-1.547, 8.05, -7.188], [-3.111, 5.353, -7.161], [3.115, 5.41, -7.166], [-6.207, 5.382, -7.13], [1.55, 2.712, -7.123], [-3.102, 5.366, -5.267], [-1.549, 8.06, -5.275], [-1.556, 2.695, -5.291], [-0.002, 5.38, -5.29], [1.558, 8.063, -5.284], [-0.002, -0.001, -5.248], [1.549, 2.701, -5.244], [3.107, 5.395, -5.269], [-4.653, 6.277, -4.676], [3.116, 3.593, -4.683], [-3.108, 3.578, -4.679], [-1.552, 6.274, -4.682], [0.003, 8.957, -4.682], [4.66, 6.286, -4.677], [-0.009, 3.593, -4.679], [1.547, 6.275, -4.682], [-4.659, 6.276, -2.781], [3.106, 3.586, -2.781], [-3.106, 3.586, -2.781], [-1.553, 6.276, -2.781], [0.0, 8.966, -2.781], [4.659, 6.276, -2.781], [0.0, 3.586, -2.781], [1.553, 6.276, -2.781], [-3.106, 5.38, -2.193], [-1.553, 8.069, -2.193], [-1.553, 2.69, -2.193], [0.0, 5.38, -2.193], [1.553, 8.069, -2.193], [0.0, 0.0, -2.193], [1.553, 2.69, -2.193], [3.106, 5.38, -2.193], [-3.106, 5.38, -0.294], [-1.553, 8.069, -0.294], [-1.553, 2.69, -0.294], [0.0, 5.38, -0.294], [1.553, 8.069, -0.294], [0.0, 0.0, -0.294], [1.553, 2.69, -0.294], [3.106, 5.38, -0.294], [-4.659, 6.276, 0.294], [3.106, 3.586, 0.294], [-3.106, 3.586, 0.294], [-1.553, 6.276, 0.294], [0.0, 8.966, 0.294], [4.659, 6.276, 0.294], [0.0, 3.586, 0.294], [1.553, 6.276, 0.294], [-4.659, 6.276, 2.193], [3.106, 3.586, 2.193], [-3.106, 3.586, 2.193], [-1.553, 6.276, 2.193], [0.0, 8.966, 2.193], [4.659, 6.276, 2.193], [0.0, 3.586, 2.193], [1.553, 6.276, 2.193], [-3.106, 5.38, 2.781], [-1.553, 8.069, 2.781], [-1.553, 2.69, 2.781], [0.0, 5.38, 2.781], [1.553, 8.069, 2.781], [0.0, 0.0, 2.781], [1.553, 2.69, 2.781], [3.106, 5.38, 2.781], [-3.112, 5.396, 4.684], [-1.551, 8.08, 4.686], [-1.557, 2.684, 4.69], [-0.001, 5.388, 4.682], [1.55, 8.079, 4.68], [0.007, -0.011, 4.677], [1.556, 2.681, 4.677], [3.1, 5.362, 4.673], [-4.673, 6.277, 5.3], [3.101, 3.574, 5.298], [-3.116, 3.605, 5.255], [-1.557, 6.295, 5.269], [0.001, 8.967, 5.311], [4.658, 6.243, 5.236], [0.011, 3.586, 5.234], [1.564, 6.285, 5.257], [4.662, 6.203, 7.114], [0.018, 3.575, 7.118], [1.563, 6.288, 7.145], [-3.112, 3.626, 7.149], [-1.558, 6.321, 7.168], [3.096, 3.556, 7.216], [-4.679, 6.291, 7.222], [0.003, 8.977, 7.239], [-1.559, 2.638, 7.544], [-0.004, 5.38, 7.66], [3.092, 5.362, 7.759], [-3.098, 5.427, 7.771], [1.58, 8.072, 7.785], [1.529, 2.697, 7.829], [-1.544, 8.093, 7.862], [-0.011, 0.009, 7.861], [-1.568, 2.55, 9.352], [-0.053, 5.313, 9.511], [3.109, 5.298, 9.649], [1.658, 8.122, 9.69], [-3.046, 5.474, 9.692], [1.463, 2.691, 9.799], [-1.501, 8.106, 9.838], [-0.007, 0.022, 9.851], [-2.91, 3.636, 10.032], [1.507, 6.22, 10.117], [-0.214, 3.553, 10.092], [-1.405, 6.298, 10.264], [4.539, 6.292, 10.261], [3.048, 3.562, 10.338], [-4.621, 6.277, 10.341], [0.151, 8.972, 10.355], [1.116, 5.998, 11.48], [-1.676, 3.694, 11.711], [2.115, 5.52, 12.258], [2.779, 8.171, 12.328], [0.912, 2.783, 12.361], [-0.687, 6.226, 12.396], [-2.576, 5.4, 12.38], [-1.417, 8.147, 12.389], [5.951, 5.485, 12.404], [3.98, 6.419, 12.518], [2.834, 3.544, 12.518], [0.539, 8.95, 12.5], [-4.531, 6.265, 12.526], [0.641, 7.379, 13.97], [3.818, 4.739, 14.059], [-4.55, 4.708, 14.048], [-0.272, 4.735, 14.094], [-3.472, 7.394, 14.062], [-1.257, 1.994, 14.185], [1.769, 5.513, 14.299], [0.694, 2.836, 14.34], [2.726, 8.188, 14.334], [-2.428, 5.421, 14.387], [-1.381, 8.15, 14.383], [5.908, 5.49, 14.396], [-1.362, 6.632, 15.924], [-0.375, 9.336, 15.911], [1.718, 3.979, 15.897], [0.694, 1.278, 15.97], [2.714, 6.664, 15.858], [-2.552, 3.948, 15.848], [3.784, 4.744, 16.241], [-1.398, 2.029, 16.255], [0.698, 7.425, 16.142], [-0.26, 4.783, 16.211], [-4.538, 4.723, 16.216], [-3.467, 7.383, 16.192], [-2.482, 8.574, 17.687], [4.683, 5.934, 17.715], [0.747, 5.886, 17.759], [-0.433, 3.24, 17.73], [1.709, 8.551, 17.683], [-3.392, 5.853, 17.732], [2.735, 6.702, 18.041], [-2.456, 3.929, 18.0], [-0.246, 9.276, 18.144], [-1.335, 6.689, 18.118], [0.802, 1.3, 18.152], [1.738, 3.882, 18.107], [2.865, 5.092, 19.619], [-2.256, 2.4, 19.794], [-0.243, 7.791, 19.636], [-1.248, 5.093, 19.677], [-5.395, 5.07, 19.584], [1.981, 2.348, 19.634], [1.98, 8.567, 19.936], [-3.291, 5.821, 19.916], [4.887, 5.878, 19.85], [-2.28, 8.571, 19.857], [-0.315, 3.212, 19.894], [0.765, 5.863, 19.926]]}}, {"contact_face": "(0001)", "contact_strains_percent": [-3.9, -3.9], "area_angstrom2": 58.5, "formula": "Al64N106W35", "electron_barrier_eV": 2.2, "hole_barrier_eV": 3.41, "interface_energy_J_per_m2": -0.34, "rough_electron_barrier_at_the_opposite_face_eV": 2.53, "k_mesh": [4, 4, 1], "largest_force_eV_per_angstrom": 0.314, "relaxation_settled": false, "thickest_mixed_layer_angstrom": 0.0, "contact_atoms": 71, "contact_atoms_over_3.6_angstrom_from_the_semiconductors": 43, "structure_from_the_learned_potential": {"lattice_angstrom": [[6.212, 5.38, 0.0], [-7.765, 2.69, 0.0], [4.217, 1.724, 36.616]], "species": ["W", "W", "W", "W", "W", "W", "W", "W", "W", "N", "N", "N", "N", "N", "N", "N", "N", "N", "W", "W", "W", "W", "Al", "N", "N", "N", "N", "N", "N", "N", "Al", "Al", "Al", "Al", "Al", "Al", "Al", "N", "N", "N", "N", "N", "N", "N", "Al", "Al", "Al", "Al", "Al", "Al", "Al", "N", "N", "N", "N", "N", "N", "N", "Al", "Al", "Al", "Al", "Al", "Al", "Al", "N", "N", "N", "N", "N", "N", "N", "Al", "Al", "Al", "Al", "Al", "Al", "Al", "N", "N", "N", "N", "N", "N", "N", "Al", "Al", "Al", "Al", "Al", "Al", "Al", "N", "N", "N", "N", "N", "N", "N", "Al", "Al", "Al", "Al", "Al", "Al", "Al", "N", "N", "N", "N", "N", "N", "N", "Al", "Al", "Al", "Al", "Al", "Al", "Al", "N", "N", "N", "N", "N", "N", "N", "Al", "Al", "Al", "Al", "Al", "Al", "Al", "N", "N", "N", "N", "N", "N", "N", "Al", "Al", "Al", "Al", "Al", "Al", "Al", "N", "N", "N", "N", "N", "N", "N", "W", "W", "W", "W", "N", "N", "N", "N", "N", "N", "N", "N", "N", "W", "W", "W", "W", "W", "W", "W", "W", "W", "N", "N", "N", "N", "N", "N", "N", "N", "N", "W", "W", "W", "W", "W", "W", "W", "W", "W", "N", "N", "N", "N", "N", "N", "N", "N", "N"], "cartesian_positions_angstrom": [[-0.258, 2.253, -16.081], [-2.821, 3.142, -16.035], [1.831, 4.02, -16.023], [-1.287, 7.631, -16.013], [-3.349, 5.835, -15.962], [1.319, 6.735, -15.976], [-5.434, 4.019, -15.953], [3.879, 5.866, -15.952], [-0.773, 4.944, -15.938], [0.824, 5.198, -14.727], [1.246, 2.546, -14.736], [-3.849, 4.315, -14.705], [-0.748, 0.78, -14.716], [-5.975, 2.494, -14.688], [-1.8, 6.202, -14.669], [-1.254, 3.41, -14.67], [3.373, 4.349, -14.636], [-3.361, 1.735, -14.637], [-0.23, 2.109, -13.21], [-3.199, 3.25, -13.123], [4.708, 4.227, -13.025], [1.509, 4.48, -12.952], [0.048, 7.357, -12.868], [-3.038, 5.281, -12.256], [-0.044, 0.047, -12.234], [0.316, 5.591, -12.126], [-4.618, 2.776, -12.111], [3.157, 5.048, -12.105], [-1.66, 2.672, -12.096], [1.252, 2.78, -12.079], [-0.014, 0.014, -10.272], [-3.1, 5.366, -10.251], [0.023, 5.395, -10.223], [3.113, 5.356, -10.219], [1.533, 2.686, -10.205], [-4.649, 2.698, -10.174], [-1.562, 2.691, -10.172], [-1.55, 6.282, -9.709], [-6.226, 3.578, -9.677], [-1.556, 0.889, -9.673], [3.11, 3.554, -9.666], [1.577, 6.282, -9.65], [-0.015, 3.605, -9.652], [-3.104, 3.598, -9.643], [-1.553, 6.28, -7.768], [3.109, 3.576, -7.749], [-1.554, 0.889, -7.749], [-6.22, 3.584, -7.75], [1.56, 6.276, -7.738], [-0.004, 3.594, -7.739], [-3.105, 3.595, -7.731], [-1.555, 8.065, -7.18], [1.55, 2.687, -7.18], [-0.003, 5.388, -7.179], [-4.662, 2.694, -7.178], [-1.554, 2.684, -7.177], [3.108, 5.371, -7.176], [-3.098, 5.385, -7.173], [-4.66, 2.691, -5.265], [-3.102, 5.382, -5.264], [-1.552, 2.687, -5.265], [-0.002, 5.382, -5.266], [0.0, -0.002, -5.268], [1.553, 2.689, -5.267], [3.107, 5.377, -5.266], [-6.213, 3.586, -4.687], [3.106, 3.584, -4.686], [-3.106, 3.586, -4.688], [-1.552, 6.277, -4.683], [-1.553, 0.894, -4.686], [-0.0, 3.587, -4.689], [1.553, 6.276, -4.688], [-6.212, 3.586, -2.781], [3.106, 3.586, -2.781], [-3.106, 3.586, -2.781], [-1.553, 6.276, -2.781], [-1.553, 0.897, -2.781], [0.0, 3.586, -2.781], [1.553, 6.276, -2.781], [-4.659, 2.69, -2.193], [-3.106, 5.38, -2.193], [-1.553, 2.69, -2.193], [0.0, 5.38, -2.193], [0.0, 0.0, -2.193], [1.553, 2.69, -2.193], [3.106, 5.38, -2.193], [-4.659, 2.69, -0.294], [-3.106, 5.38, -0.294], [-1.553, 2.69, -0.294], [0.0, 5.38, -0.294], [0.0, 0.0, -0.294], [1.553, 2.69, -0.294], [3.106, 5.38, -0.294], [-6.212, 3.586, 0.294], [3.106, 3.586, 0.294], [-3.106, 3.586, 0.294], [-1.553, 6.276, 0.294], [-1.553, 0.897, 0.294], [0.0, 3.586, 0.294], [1.553, 6.276, 0.294], [-6.212, 3.586, 2.193], [3.106, 3.586, 2.193], [-3.106, 3.586, 2.193], [-1.553, 6.276, 2.193], [-1.553, 0.897, 2.193], [0.0, 3.586, 2.193], [1.553, 6.276, 2.193], [-4.659, 2.69, 2.781], [-3.106, 5.38, 2.781], [-1.553, 2.69, 2.781], [0.0, 5.38, 2.781], [0.0, 0.0, 2.781], [1.553, 2.69, 2.781], [3.106, 5.38, 2.781], [-4.654, 2.699, 4.672], [-3.107, 5.381, 4.672], [-1.546, 2.691, 4.669], [-0.008, 5.381, 4.674], [-0.002, 0.0, 4.672], [1.552, 2.685, 4.667], [3.114, 5.372, 4.673], [-6.219, 3.584, 5.287], [3.099, 3.572, 5.291], [-3.092, 3.592, 5.283], [-1.566, 6.281, 5.302], [-1.547, 0.902, 5.287], [0.008, 3.585, 5.284], [1.555, 6.276, 5.24], [1.568, 6.28, 7.098], [0.02, 3.573, 7.167], [-3.072, 3.604, 7.169], [-1.535, 0.919, 7.175], [-6.232, 3.581, 7.175], [3.086, 3.548, 7.182], [-1.598, 6.29, 7.199], [-4.644, 2.687, 7.697], [3.109, 5.372, 7.708], [0.009, 5.402, 7.711], [-1.518, 2.71, 7.815], [-0.012, 0.009, 7.848], [1.536, 2.654, 7.854], [-3.141, 5.37, 7.855], [-4.541, 2.743, 9.517], [0.019, 5.416, 9.525], [3.178, 5.3, 9.541], [-1.48, 2.772, 9.725], [-0.037, 0.027, 9.761], [1.545, 2.632, 9.793], [-3.262, 5.321, 9.8], [-1.617, 6.235, 10.19], [1.659, 6.319, 10.223], [-1.614, 0.937, 10.302], [-3.064, 3.506, 10.321], [-6.126, 3.426, 10.357], [0.078, 3.739, 10.355], [2.971, 3.644, 10.353], [1.409, 4.86, 11.882], [-2.97, 1.374, 11.892], [-5.47, 2.189, 11.964], [-1.18, 5.714, 12.031], [2.963, 5.198, 13.305], [-2.158, 6.909, 13.372], [-3.853, 2.496, 13.395], [-1.315, 1.602, 13.384], [0.917, 3.42, 13.413], [-1.68, 4.321, 13.432], [0.354, 6.031, 13.443], [-6.359, 3.344, 13.432], [-4.288, 5.164, 13.454], [-0.192, 0.392, 14.631], [3.99, 3.968, 14.641], [-0.682, 3.075, 14.663], [1.923, 2.186, 14.684], [-3.274, 3.99, 14.696], [-2.783, 1.29, 14.758], [1.409, 4.856, 14.773], [-5.356, 2.174, 14.811], [-1.192, 5.762, 14.83], [-1.72, 4.251, 16.189], [-4.303, 5.175, 16.158], [-3.796, 2.491, 16.211], [0.864, 3.367, 16.173], [-6.404, 3.381, 16.171], [0.357, 6.06, 16.244], [-1.209, 1.584, 16.142], [-2.253, 6.987, 16.154], [2.951, 5.163, 16.188], [-3.273, 3.979, 17.663], [1.896, 2.176, 17.656], [-5.354, 2.192, 17.719], [-0.686, 3.064, 17.664], [-0.177, 0.398, 17.629], [-1.207, 5.762, 17.718], [-2.747, 1.294, 17.703], [3.977, 3.973, 17.621], [1.388, 4.861, 17.682], [-1.716, 4.267, 19.192], [-4.334, 5.166, 19.142], [-3.802, 2.471, 19.19], [0.865, 3.369, 19.178], [-6.372, 3.383, 19.2], [0.339, 6.068, 19.19], [-1.211, 1.574, 19.19], [-2.233, 6.955, 19.153], [2.939, 5.192, 19.151]]}, "structure_relaxed_in_r2scan": {"lattice_angstrom": [[6.212, 5.38, 0.0], [-7.765, 2.69, 0.0], [4.162, 1.461, 36.755]], "species": ["W", "W", "W", "W", "W", "W", "W", "W", "W", "N", "N", "N", "N", "N", "N", "N", "N", "N", "W", "W", "W", "W", "Al", "N", "N", "N", "N", "N", "N", "N", "Al", "Al", "Al", "Al", "Al", "Al", "Al", "N", "N", "N", "N", "N", "N", "N", "Al", "Al", "Al", "Al", "Al", "Al", "Al", "N", "N", "N", "N", "N", "N", "N", "Al", "Al", "Al", "Al", "Al", "Al", "Al", "N", "N", "N", "N", "N", "N", "N", "Al", "Al", "Al", "Al", "Al", "Al", "Al", "N", "N", "N", "N", "N", "N", "N", "Al", "Al", "Al", "Al", "Al", "Al", "Al", "N", "N", "N", "N", "N", "N", "N", "Al", "Al", "Al", "Al", "Al", "Al", "Al", "N", "N", "N", "N", "N", "N", "N", "Al", "Al", "Al", "Al", "Al", "Al", "Al", "N", "N", "N", "N", "N", "N", "N", "Al", "Al", "Al", "Al", "Al", "Al", "Al", "N", "N", "N", "N", "N", "N", "N", "Al", "Al", "Al", "Al", "Al", "Al", "Al", "N", "N", "N", "N", "N", "N", "N", "W", "W", "W", "W", "N", "N", "N", "N", "N", "N", "N", "N", "N", "W", "W", "W", "W", "W", "W", "W", "W", "W", "N", "N", "N", "N", "N", "N", "N", "N", "N", "W", "W", "W", "W", "W", "W", "W", "W", "W", "N", "N", "N", "N", "N", "N", "N", "N", "N"], "cartesian_positions_angstrom": [[-0.278, 2.485, -16.091], [-2.848, 3.385, -16.038], [1.815, 4.268, -16.068], [-1.322, 7.876, -16.02], [-3.378, 6.056, -15.956], [1.288, 6.988, -15.994], [-5.451, 4.255, -15.981], [3.877, 6.104, -15.958], [-0.814, 5.174, -15.894], [0.804, 5.451, -14.734], [1.267, 2.803, -14.76], [-3.898, 4.54, -14.702], [-0.765, 1.049, -14.702], [-5.989, 2.754, -14.696], [-1.84, 6.419, -14.635], [-1.274, 3.642, -14.65], [3.363, 4.588, -14.644], [-3.376, 1.958, -14.668], [-0.218, 2.419, -13.205], [-3.261, 3.44, -13.112], [4.701, 4.304, -13.0], [1.447, 4.535, -13.056], [0.032, 7.444, -12.936], [-2.998, 5.304, -12.213], [-0.076, -0.034, -12.202], [0.357, 5.689, -12.149], [-4.665, 2.861, -12.12], [3.188, 4.966, -12.07], [-1.726, 2.678, -12.121], [1.28, 2.823, -12.063], [-0.017, -0.004, -10.289], [-3.095, 5.364, -10.282], [0.028, 5.405, -10.274], [3.117, 5.335, -10.231], [1.537, 2.681, -10.23], [-4.65, 2.704, -10.225], [-1.571, 2.686, -10.221], [-1.545, 6.273, -9.688], [-6.231, 3.57, -9.668], [-1.554, 0.888, -9.666], [3.11, 3.539, -9.64], [1.586, 6.284, -9.658], [-0.02, 3.61, -9.66], [-3.106, 3.594, -9.644], [-1.548, 6.272, -7.779], [3.108, 3.566, -7.752], [-1.554, 0.889, -7.764], [-6.22, 3.576, -7.765], [1.561, 6.276, -7.76], [-0.007, 3.595, -7.764], [-3.104, 3.59, -7.752], [-1.558, 8.062, -7.173], [1.542, 2.682, -7.173], [0.005, 5.384, -7.169], [-4.659, 2.691, -7.17], [-1.552, 2.683, -7.168], [3.107, 5.368, -7.171], [-3.095, 5.379, -7.164], [-4.661, 2.69, -5.271], [-3.102, 5.379, -5.27], [-1.553, 2.688, -5.27], [-0.0, 5.38, -5.272], [-0.001, -0.006, -5.274], [1.552, 2.686, -5.273], [3.108, 5.375, -5.272], [-6.216, 3.584, -4.68], [3.106, 3.583, -4.679], [-3.107, 3.584, -4.679], [-1.552, 6.274, -4.675], [-1.552, 0.895, -4.68], [0.001, 3.585, -4.681], [1.555, 6.275, -4.681], [-6.212, 3.586, -2.781], [3.106, 3.586, -2.781], [-3.106, 3.586, -2.781], [-1.553, 6.276, -2.781], [-1.553, 0.897, -2.781], [0.0, 3.586, -2.781], [1.553, 6.276, -2.781], [-4.659, 2.69, -2.193], [-3.106, 5.38, -2.193], [-1.553, 2.69, -2.193], [0.0, 5.38, -2.193], [0.0, 0.0, -2.193], [1.553, 2.69, -2.193], [3.106, 5.38, -2.193], [-4.659, 2.69, -0.294], [-3.106, 5.38, -0.294], [-1.553, 2.69, -0.294], [0.0, 5.38, -0.294], [0.0, 0.0, -0.294], [1.553, 2.69, -0.294], [3.106, 5.38, -0.294], [-6.212, 3.586, 0.294], [3.106, 3.586, 0.294], [-3.106, 3.586, 0.294], [-1.553, 6.276, 0.294], [-1.553, 0.897, 0.294], [0.0, 3.586, 0.294], [1.553, 6.276, 0.294], [-6.212, 3.586, 2.193], [3.106, 3.586, 2.193], [-3.106, 3.586, 2.193], [-1.553, 6.276, 2.193], [-1.553, 0.897, 2.193], [0.0, 3.586, 2.193], [1.553, 6.276, 2.193], [-4.659, 2.69, 2.781], [-3.106, 5.38, 2.781], [-1.553, 2.69, 2.781], [0.0, 5.38, 2.781], [0.0, 0.0, 2.781], [1.553, 2.69, 2.781], [3.106, 5.38, 2.781], [-4.653, 2.698, 4.682], [-3.108, 5.382, 4.685], [-1.546, 2.691, 4.68], [-0.006, 5.382, 4.682], [-0.002, 0.0, 4.678], [1.552, 2.686, 4.676], [3.114, 5.374, 4.682], [-6.218, 3.584, 5.273], [3.098, 3.578, 5.278], [-3.091, 3.591, 5.273], [-1.561, 6.284, 5.285], [-1.546, 0.901, 5.278], [0.008, 3.587, 5.271], [1.556, 6.277, 5.235], [1.566, 6.28, 7.108], [0.025, 3.573, 7.172], [-3.069, 3.601, 7.179], [-1.535, 0.916, 7.183], [-6.23, 3.58, 7.176], [3.087, 3.559, 7.188], [-1.588, 6.294, 7.194], [-4.647, 2.685, 7.683], [3.107, 5.382, 7.704], [0.009, 5.399, 7.697], [-1.512, 2.706, 7.785], [-0.009, 0.01, 7.829], [1.542, 2.652, 7.819], [-3.129, 5.381, 7.788], [-4.55, 2.727, 9.525], [0.005, 5.414, 9.539], [3.149, 5.317, 9.564], [-1.48, 2.78, 9.723], [-0.04, 0.024, 9.776], [1.557, 2.623, 9.788], [-3.243, 5.342, 9.736], [-1.617, 6.234, 10.161], [1.611, 6.309, 10.198], [-1.625, 0.95, 10.293], [-3.068, 3.554, 10.206], [-6.128, 3.426, 10.336], [0.09, 3.718, 10.316], [3.008, 3.628, 10.262], [1.321, 4.857, 11.917], [-2.96, 1.319, 11.931], [-5.474, 2.188, 11.976], [-1.261, 5.724, 12.05], [2.908, 5.201, 13.292], [-2.185, 6.929, 13.345], [-3.861, 2.479, 13.345], [-1.329, 1.59, 13.373], [0.875, 3.456, 13.418], [-1.699, 4.3, 13.416], [0.321, 6.026, 13.388], [-6.359, 3.324, 13.413], [-4.338, 5.156, 13.407], [-0.209, 0.391, 14.597], [3.94, 3.957, 14.595], [-0.705, 3.077, 14.677], [1.881, 2.191, 14.682], [-3.316, 3.983, 14.627], [-2.798, 1.288, 14.778], [1.359, 4.865, 14.819], [-5.383, 2.176, 14.823], [-1.248, 5.749, 14.823], [-1.746, 4.252, 16.193], [-4.343, 5.181, 16.076], [-3.819, 2.52, 16.09], [0.832, 3.363, 16.222], [-6.435, 3.398, 16.106], [0.303, 6.069, 16.236], [-1.215, 1.587, 16.074], [-2.317, 6.98, 16.094], [2.931, 5.13, 16.111], [-3.346, 3.951, 17.514], [1.897, 2.146, 17.812], [-5.341, 2.213, 17.868], [-0.753, 3.019, 17.719], [-0.202, 0.387, 17.497], [-1.304, 5.779, 17.825], [-2.752, 1.319, 18.001], [3.933, 4.006, 17.58], [1.4, 4.906, 17.736], [-1.8, 4.234, 19.34], [-4.434, 5.14, 19.364], [-3.898, 2.418, 19.448], [0.788, 3.362, 19.283], [-6.423, 3.353, 19.35], [0.281, 6.041, 19.261], [-1.336, 1.568, 19.47], [-2.301, 6.904, 19.349], [2.854, 5.17, 19.344]]}}], "notes_on_the_results": {"notes": ["the relaxation of cell 3 stopped before it had settled, so those values aren't a fully relaxed interface's", "a negative interface energy may mean that the two crystals gain by reacting, or may come from where a free chemical potential was put in its range. The barrier is that of the arrangements found, and another search could give a different one", "the search could add or remove atoms at the chemical potentials given, as if from a reservoir, and the interface energy includes what that gained; had the two crystals been their only source, with pure elements left over, the same cells would give 0.13 J/m², or less if those elements reacted in turn"]}, "run_times": ["structure search with the learned potential PET-MAD, 6 runs (87 to 235 atoms): 541 to 1,270 s each on 16 vCPUs (AMD EPYC).", "r²SCAN relaxation in our DFT code, 3 runs (150 to 235 atoms): 545 to 641 s each on 16 vCPUs (AMD EPYC).", "r²SCAN single point in our DFT code (150 atoms): 724 s on 16 vCPUs (Intel Xeon).", "r²SCAN single point in our DFT code, 2 runs (205 to 235 atoms): 227 to 261 s each on 16 vCPUs (AMD EPYC)."]}